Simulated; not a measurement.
{"formula": "Zr2Ti2Co2In5", "space_group": "P2/m", "property": "electric field gradients and quadrupole couplings", "method": {"name": "r²SCAN", "program": "dft", "known_error": "In our tests on 74 crystals, none a known magnet or with a U, 83 quadrupole couplings lay typically 10% from the measured ones, but small ones can be far off, and in four salts with nearly degenerate d orbitals Fe's Mössbauer splittings were mostly 1.6 to 3 times too large."}, "notes": ["The gradients are for atoms at rest. Vzz is the tensor's principal value of largest size. A coupling is the size of eQVzz/h, for the isotope's tabulated quadrupole moment Q (Stone, IAEA, INDC(NDS)-0833, 2021). A site's number counts its element's sites in the structure's order.", "Spin–orbit coupling is left out, which can move the gradients at and beside In. In our tests it moved some heavy elements' by next to nothing, and Bi's in Bi₂Se₃ by over half.", "The gradients are those of the magnetic state, whose order, uneven filling of the orbitals or slight distortion can give a site a gradient or an asymmetry that the structure's symmetry forbids. Where it makes a site's atoms differ, the largest is given. An NQR line leaves out the hyperfine field of that order, which would split it.", "The remaining notes are on the crystal's structure and ground state.", "r²SCAN puts the magnetic metals Cr, Fe and Co too low in energy beside many of their compounds, so one that has been made can seem unstable, most of all where that element is among its competing phases.", "r²SCAN can give a metal moments that are too large, or that the real one lacks, and can choose the wrong order."], "caution": "Some of these results are doubtful; see the notes after them.", "values": {"sites": {"Zr": {"Vzz_1e21_V_per_m2": 4.54, "asymmetry": 0.96, "isotope": "91Zr", "quadrupole_coupling_size_MHz": 19.3, "highest_NQR_line_MHz": 5.14}, "Ti": {"Vzz_1e21_V_per_m2": 2.99, "asymmetry": 0.67, "isotope": "49Ti", "quadrupole_coupling_size_MHz": 17.9, "highest_NQR_line_MHz": 3.64}, "Co": {"Vzz_1e21_V_per_m2": 6.5, "asymmetry": 0.33, "isotope": "59Co", "quadrupole_coupling_size_MHz": 66.0, "highest_NQR_line_MHz": 14.0}, "In1": {"Vzz_1e21_V_per_m2": -14.2, "asymmetry": 0.58, "Vzz_axis": "at 50° to its shortest bond (to In)", "isotope": "115In", "quadrupole_coupling_size_MHz": 265, "highest_NQR_line_MHz": 43.0}, "In2": {"Vzz_1e21_V_per_m2": -10.9, "asymmetry": 0.28, "Vzz_axis": "at 16° to its shortest bond (to Co)", "isotope": "115In", "quadrupole_coupling_size_MHz": 203, "highest_NQR_line_MHz": 33.6}, "In3": {"Vzz_1e21_V_per_m2": -9.39, "asymmetry": 0.22, "Vzz_axis": "towards a neighbouring Co", "isotope": "115In", "quadrupole_coupling_size_MHz": 175, "highest_NQR_line_MHz": 29.1}}}, "structure": {"cell": {"a": 7.399, "b": 3.177, "c": 8.99, "beta": 95.58}, "sites": [["Zr", "2m", 0.2954, 0, 0.5649], ["Ti", "2m", 0.3122, 0, 0.1612], ["Co", "2n", 0.4211, 0.5, 0.361], ["In", "1b", 0, 0.5, 0], ["In", "2n", 0.042, 0.5, 0.3272], ["In", "2n", 0.3528, 0.5, 0.8682]], "relaxed_in": "r²SCAN", "starting_structure": "a calculated one, made by putting other elements into a structure from the Materials Project or the Crystallography Open Database and relaxing it with the learned potential PET-OMat"}, "ground_state": {"method": "r²SCAN", "program": "dft", "energy_above_hull_meV_per_atom": 41, "magnetic_order": "antiferromagnetic"}, "notes_on_the_results": {"notes": ["By Löwdin's projections, In1's p orbital along the axis of Vzz holds 0.90 electrons, and the two across it 0.67 each on average; In2's p orbital along the axis of Vzz holds 0.92 electrons, and the two across it 0.73 each on average; In3's p orbital along the axis of Vzz holds 0.90 electrons, and the two across it 0.74 each on average. These counts move charge from anions to cations, so they compare only between sites with like neighbours, and to about 0.03 electron. In our tests such counts followed large changes of a gradient, but not always those of about 10%.", "At Zr, Ti and Co, a coarser mesh of k-points may change the gradient by up to a quarter, or by 0.04 × 10²¹ V/m² where it is small.", "Where the asymmetry is near 1, Vzz's sign and axis say little."]}, "run_times": {"this_property": ["r²SCAN single point with electric field gradients, 2 runs (22 atoms, spin-polarised): 77 s (234 k-points) and 1.9 min (420 k-points) on 16 vCPUs (AMD EPYC).", "r²SCAN single point (22 atoms, 234 k-points, spin-polarised): 1.7 min on 16 vCPUs (AMD EPYC).", "Together these used 78 vCPU-minutes."]}}